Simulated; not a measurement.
{"formula": "Cs3KAu6S5", "space_group": "P31m", "property": "relaxed structure and formation energy", "method": {"name": "r²SCAN+rVV10", "program": "our DFT code"}, "notes": ["The values with spin–orbit coupling rest on a further run, with no atom moved. All the others leave it out. In our tests on six compounds, our DFT code and VASP differed by 0.01 eV per atom on average in the coupling's effect on the formation energy.", "The hull is built from a list of measured and predicted phases of these elements, in the same method. Most of those were relaxed by a learned potential and then loosely by DFT, which in a few left the potential's cell as it was.", "In our tests the cohesive energies of 22 transition metals missed by 0.4 eV per atom on average, and a compound carries its elements' errors in proportion.", "A label such as S1 counts that element's sites, in the structure's order.", "The formation energy is relative to bcc Cs, bcc K, fcc Au and orthorhombic S₈.", "Our list of phases has no other structure of this formula, so none was compared.", "The gap in r²SCAN+rVV10 is typically 20 to 30% too narrow, by our tests."], "caution": "Some of these results are doubtful; see the notes after them.", "values": {"formation_energy_eV_per_atom": -0.718, "energy_above_hull_meV_per_atom": 15, "cohesive_energy_eV_per_atom": 3.49, "band_gap_eV": 2.43, "gap_is_direct": false, "least_direct_gap_eV": 2.47, "density_g_per_cm3": 6.44, "volume_Å3_per_atom": 30.58, "magnetic_order": "none", "formation_energy_with_spin_orbit_eV_per_atom": -0.704, "band_gap_with_spin_orbit_eV": 2.34, "least_direct_gap_with_spin_orbit_eV": 2.37, "dimensions_of_bonding": 3, "is_polar": true, "nearest_neighbours_Å": {"Au–S": 2.31, "K–S": 3.27, "Cs–S": 3.48}, "neighbours": {"Cs": "5 S (2 at 3.48, 2 at 3.84 and 1 at 4.01 Å) and 8 Au at 3.57 to 3.87 Å [2 more S at 4.69 Å]", "K": "6 S (3 at 3.27 and 3 at 3.60 Å) [distorted KS₆ trigonal prism]", "Au": "2 S at 2.31 and 2.32 Å (178° apart)", "S1": "3 Au at 2.32 Å and 3 Cs at 3.48 Å [SAu₃Cs₃ octahedron, angles 77 to 103°]", "S2": "2 Au at 2.31 Å (82° apart), 2 K at 3.27 and 3.60 Å and 3 Cs (2 at 3.84 and 1 at 4.01 Å)"}, "shortest_distances_of_other_pairs_Å": {"Au–Au": 3.03}, "lowest_mixture_of_other_formulas": [{"formula": "Cs4Au6S5", "space_group": "P31m", "share_of_atoms": 0.75, "formation_energy_eV_per_atom": -0.742, "structure_is_from": "the Materials Project"}, {"formula": "K4Au6S5", "space_group": "P-62c", "share_of_atoms": 0.25, "formation_energy_eV_per_atom": -0.705, "structure_is_from": "the Materials Project"}], "energy_above_that_mixture_meV_per_atom": 15}, "structure": {"cell": {"a": 10.306, "c": 4.987}, "sites": [["Cs", "3c", 0.4029, 0, 0], ["K", "1a", 0, 0, 0.2819], ["Au", "6d", 0.1698, 0.7239, 0.5199], ["S", "2b", "1/3", "2/3", 0.3017], ["S", "3c", 0.7711, 0, 0.7374]], "relaxed_in": "r²SCAN+rVV10", "before_relaxation": {"source": "a calculated one, made by putting other elements into a structure from the Materials Project or the Crystallography Open Database and relaxing it with the learned potential PET-OMat", "space_group": "P31m", "cell": {"a": 10.423, "c": 5.833}, "sites": [["Cs", "3c", 0.3974, 0, 0], ["K", "1a", 0, 0, 0.4827], ["Au", "6d", 0.1704, 0.7101, 0.5281], ["S", "2b", "1/3", "2/3", 0.3121], ["S", "3c", 0.7372, 0, 0.7485]]}}, "notes_on_the_results": {"notes": ["DFT reaches this structure both by itself and after a learned potential has taken the relaxation's first steps. No distortion of lower symmetry was looked for, except any that an order of spins or orbitals brings, so the crystal may be unstable against one.", "The crystal's relaxation moved far from the starting structure.", "No moments survive from a start with parallel spins.", "The band gap is indirect, from M to a point near k = (0.64, −0.32, 0.02). At their nearest, the two edges' k-points lie 0.20 Å⁻¹ apart. The least direct gap lies at a point near k = (0.63, −0.32, 0.01). Here k is in the reciprocal axes of the conventional cell."], "on_the_method": {"known_error": "On compounds with a large volume per atom in our tests, it missed measured formation enthalpies by 0.06 eV per atom and volumes by 1.7% on average. Its competing phases and elements may have used any of our builds. Put on one zero, their energies agreed within 0.13 meV per atom in nine of ten, but about one magnetic run in fifty ended in another state."}}, "run_times": {"relaxation_and_ground_state": ["The learned potential PET-MAD, first guess at the structure, which DFT may not use (15 atoms): 16 s on 4 vCPUs (Intel Xeon).", "Our DFT code, r²SCAN+rVV10 single point, 3 runs (15 atoms): from 13 s (16 k-points) to 42 s (24 k-points, spin-polarised) on 4 vCPUs (Intel Xeon), summing to 84 s.", "Our DFT code, r²SCAN+rVV10 single point (15 atoms, 128 k-points): 13 s on 16 vCPUs (Intel Xeon).", "Our DFT code, r²SCAN+rVV10 relaxation (15 atoms, 24 k-points, 7 steps): 15 s on 16 vCPUs (Intel Xeon).", "Our DFT code, r²SCAN+rVV10 relaxation, 2 runs (15 atoms, 16 k-points): 19 s (2 steps) and 35 s (8 steps) on 4 vCPUs (Intel Xeon).", "Our DFT code, r²SCAN+rVV10 single point with band energies, 3 runs (15 atoms, 24 k-points): from 17 s to 25 s (both of those: bands at 33 k-points) on 16 vCPUs (Intel Xeon), summing to 60 s.", "Our DFT code, r²SCAN+rVV10+SOC single point with band energies (15 atoms, 16 k-points, bands at 11 k-points): 31 s on 16 vCPUs (Intel Xeon).", "Together these used 42 vCPU-minutes."]}}